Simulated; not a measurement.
{"formula": "Ca6Al7O16F", "space_group": "I-42d", "property": "band gap under pressure", "method": {"name": "r²SCAN, from cells of slightly less and more volume with the shape and atoms relaxed, at 0 K", "program": "dft", "known_error": "In our tests of r²SCAN on nine mostly stiff crystals without moments, the gap's dE/d ln V was on average 1.0 eV from the measured one and its dE/dP 7 meV per GPa, though a soft crystal's error per GPa can be many times that."}, "notes": ["The remaining notes are on the crystal's structure and ground state.", "The gap in r²SCAN is typically 20 to 30% too narrow, by our tests."], "caution": "Some of these results are doubtful; see the notes after them.", "values": {"gap_slope_with_pressure_meV_per_GPa": 22.6, "gap_slope_with_log_volume_eV": -2.52, "least_direct_gap_slope_with_log_volume_eV": -2.52, "hydrostatic_bulk_modulus_GPa": 111}, "structure": {"cell": {"a": 12.034, "c": 11.802}, "sites": [["Ca", "8c", 0, 0, 0.3058], ["Ca", "8d", 0.1108, 0.25, 0.125], ["Ca", "8d", 0.637, 0.25, 0.125], ["Al", "4a", 0, 0, 0], ["Al", "8d", 0.3738, 0.25, 0.125], ["Al", "16e", 0.0179, 0.728, 0.393], ["O", "16e", 0.0353, 0.1905, 0.7226], ["O", "16e", 0.0606, 0.6006, 0.3357], ["O", "16e", 0.0687, 0.1892, 0.312], ["O", "16e", 0.1501, 0.7159, 0.8196], ["F", "4b", 0, 0, 0.5]], "relaxed_in": "r²SCAN", "starting_structure": "a calculated one from the Materials Project"}, "ground_state": {"method": "r²SCAN", "program": "dft", "energy_above_hull_meV_per_atom": 0, "band_gap_eV": 4.36, "magnetic_order": "none"}, "notes_on_the_results": {"notes": ["With 2% less and more volume (steps of 0.02 in ln V), and the shape and atoms relaxed, the pressure changes by +2.32 and −2.13 GPa, which is a bulk modulus of 111 GPa. Each 1% of volume changes a by 0.33% and c by 0.34%.", "The r²SCAN gap changes by +50 meV when squeezed and by −51 meV when stretched, so dE/d ln V is −2.52 eV and dE/dP is 22.6 meV per GPa.", "The gap stays direct, so the least direct gap has nearly the same slope.", "Its elastic constants didn't settle whether the structure is mechanically stable, and these results are for it with its symmetry kept."]}, "run_times": {"this_property": ["r²SCAN relaxation in a fixed cell, 5 runs (60 atoms, 45 k-points): from 28 s (1 step) to 52 s (4 steps) on 16 vCPUs (AMD EPYC), summing to 3.4 min.", "r²SCAN single point with band energies, 3 runs (60 atoms, 16 k-points, bands at 26 k-points): 30 to 32 s each on 16 vCPUs (AMD EPYC), summing to 93 s.", "Together these used 79 vCPU-minutes."]}}